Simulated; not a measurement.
{"formula": "TlAc2AgS4", "space_group": "Cmcm", "property": "orbital make-up of the electronic states", "method": {"name": "r²SCAN+rVV10, with Löwdin's projections of the states", "program": "our DFT code", "known_error": "In our tests on 61 crystals, our DFT code and VASP agreed within 0.05 eV on a centre and 1 point on a share nine times in ten, but another choice of orbitals often changes a share by 10 to 60% of itself, and typically moves a centre by 0.1 eV, or by 0.3 for an early metal's d and 0.7 for a metal's p."}, "notes": ["Our DFT code projects the states on free atoms' orbitals, made orthogonal by Löwdin's method, and our own script averages over energy, so counts and shares are approximate.", "A shell's centre is the mean energy of the middle 80% of its filled states, over all its element's atoms, and its marks are the means around their 10% and 90% points. Its count includes its share of the bonds, so a formally empty shell has one too.", "Energies are from the valence-band top, and states are counted down to −12 eV, or −17 for Tl 6s, Tl 6p, Ac 6d and S 3p. A shell may have gaps between its marks, so its centre is a mean and needn't be a level. Weight in a distant band can pull a mark far out, and the centre too.", "The shares of the highest filled and the lowest empty state are means over any states that are degenerate with them. Those within 0.3 eV can differ, since a flatter band nearby can outweigh that state.", "The rest of the states lies in shells that aren't named, such as most elements' outer s, or in no orbital, as between the atoms. Most metals' empty p shells aren't projected on, so their neighbours' counts and shares take in part of that weight.", "The d shell of Ac is wide enough to take in part of the neighbours' states, so its weight in the filled states can be too high.", "The f shell of Ac is empty in the free atom, so its count is mixed in from other states, and its weight in the filled states depends much on the projection.", "r²SCAN puts the empty f levels of Ac too low, so their share of the lowest empty states can be too high.", "These states are calculated without spin–orbit coupling, which would split Tl 6p.", "The remaining notes are on the crystal's structure and ground state.", "r²SCAN+rVV10 puts Cu's and Ag's filled d levels too high, so such a compound's gap is typically 0.6 to 1.1 eV too narrow, and can close."], "structure": {"cell": {"a": 4.339, "b": 14.218, "c": 14.879}, "sites": [["Tl", "4c", 0, 0.1101, 0.25], ["Ag", "4c", 0, 0.8391, 0.25], ["Ac", "8f", 0, 0.3673, 0.0646], ["S", "4a", 0, 0, 0], ["S", "4c", 0, 0.4414, 0.25], ["S", "8f", 0, 0.2663, 0.6108]], "relaxed_in": "r²SCAN+rVV10", "starting_structure": "a calculated one from the Alexandria database"}, "values": {"filled_shells": {"Tl 6s": {"electrons_per_atom": 1.9, "centre_eV": -4.19, "lower_mark_eV": -5.2, "upper_mark_eV": -1.2}, "Tl 6p": {"electrons_per_atom": 0.8, "centre_eV": null, "lower_mark_eV": null, "upper_mark_eV": -1.2}, "Ag 4d": {"electrons_per_atom": 9.8, "centre_eV": -3.48, "lower_mark_eV": -4.2, "upper_mark_eV": -1.3}, "Ac 6d": {"electrons_per_atom": 1.8, "centre_eV": null, "lower_mark_eV": null, "upper_mark_eV": -1.2}, "Ac 5f": {"electrons_per_atom": 0.5, "centre_eV": -2.66, "lower_mark_eV": -10.3, "upper_mark_eV": -0.7}, "S 3p": {"electrons_per_atom": 4.7, "centre_eV": -1.97, "lower_mark_eV": -4.1, "upper_mark_eV": -0.8}}, "shares_within_0.3_eV_of_the_valence_band_top_percent": {"S 3p": 66, "Ag 4d": 16, "Tl 6s": 7, "Ac 5f": 3, "Ac 6d": 2, "Tl 6p": 1, "the rest": 3}, "shares_within_0.3_eV_of_the_conduction_band_bottom_percent": {"Ac 6d": 80, "S 3p": 7, "Ac 5f": 4, "Tl 6p": 2, "Ag 4d": 1, "the rest": 6}, "shares_of_the_highest_filled_state_percent": {"S 3p": 69, "Ag 4d": 16, "Tl 6s": 9, "Ac 5f": 2, "Ac 6d": 1, "the rest": 3}, "shares_of_the_lowest_empty_state_percent": {"Ac 6d": 80, "S 3p": 8, "Ac 5f": 3, "Ag 4d": 1, "the rest": 8}}, "ground_state": {"method": "r²SCAN+rVV10", "program": "our DFT code", "energy_above_hull_meV_per_atom": 66, "magnetic_order": "none"}, "notes_on_the_results": {"notes": ["Part of Tl 6p lies far down, among the s bands, which pull its lower mark down to −12.3 eV, and can pull its centre too, which comes out at −3.67 eV, so neither is given as a value.", "Part of Ac 6d lies far down, among the s bands, which pull its lower mark down to −12.0 eV, and can pull its centre too, which comes out at −3.80 eV, so neither is given as a value."]}, "run_times": {"this_property": ["Our DFT code, r²SCAN+rVV10 single point with density of states (16 atoms, 108 k-points, 784-point k-mesh for the density of states): 2.9 min on 16 vCPUs (Intel Xeon)."]}}